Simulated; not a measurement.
{"formula": "CsNaSb2", "space_group": "Pnma", "property": "electric field gradients and quadrupole couplings", "method": {"name": "r²SCAN+rVV10", "program": "dft", "known_error": "In our tests on 74 crystals, 83 quadrupole couplings of various elements lay typically 10% from the measured ones, and within 25% four times in five, though small ones can be far off."}, "notes": ["The gradients are for atoms at rest. Vzz is the tensor's principal value of largest size. A coupling is the size of eQVzz/h, for the isotope's tabulated quadrupole moment Q (Stone, IAEA, INDC(NDS)-0833, 2021). A site's number counts its element's sites in the structure's order.", "Spin–orbit coupling is left out, which can move the gradients at and beside Sb. In our tests it moved some heavy elements' by next to nothing, and Bi's in Bi₂Se₃ by over half."], "caution": "Some of these results are doubtful; see the notes after them.", "values": {"sites": {"Cs": {"Vzz_1e21_V_per_m2": 3.36, "asymmetry": 0.01, "isotope": "133Cs", "quadrupole_coupling_size_MHz": 0.278, "highest_NQR_line_MHz": 0.06}, "Na": {"Vzz_1e21_V_per_m2": -0.36, "asymmetry": 0.72, "isotope": "23Na", "quadrupole_coupling_size_MHz": 0.893, "highest_NQR_line_MHz": 0.483}, "Sb1": {"Vzz_1e21_V_per_m2": -42.1, "asymmetry": 0.57, "Vzz_axis": "at 89° to its shortest bond (to Sb)", "isotope": "121Sb", "quadrupole_coupling_size_MHz": 552, "highest_NQR_line_MHz": 157}, "Sb2": {"Vzz_1e21_V_per_m2": -49.3, "asymmetry": 0.54, "Vzz_axis": "at 90° to its shortest bond (to Sb)", "isotope": "121Sb", "quadrupole_coupling_size_MHz": 648, "highest_NQR_line_MHz": 185}}}, "structure": {"cell": {"a": 10.263, "b": 4.454, "c": 13.211}, "sites": [["Cs", "4c", 0.0919, 0.25, 0.1173], ["Na", "4c", 0.0185, 0.25, 0.6265], ["Sb", "4c", 0.2007, 0.25, 0.4313], ["Sb", "4c", 0.2152, 0.25, 0.8104]], "relaxed_in": "r²SCAN+rVV10", "starting_structure": "a calculated one from the Alexandria database"}, "ground_state": {"method": "r²SCAN+rVV10", "program": "dft", "energy_above_hull_meV_per_atom": 43, "magnetic_order": "none"}, "notes_on_the_results": {"notes": ["By Löwdin's projections, Sb1's p orbital along the axis of Vzz holds 1.55 electrons, and the two across it 1.04 each on average; Sb2's p orbital along the axis of Vzz holds 1.55 electrons, and the two across it 1.02 each on average. These counts move charge from anions to cations, so they compare only between sites with like neighbours, and to about 0.03 electron. In our tests such counts followed large changes of a gradient, but not always those of about 10%.", "At Cs and Na, a coarser mesh of k-points may change the gradient by up to a quarter, or by 0.04 × 10²¹ V/m² where it is small."]}, "run_times": {"this_property": ["r²SCAN+rVV10 single point with electric field gradients, 2 runs (16 atoms): 18 s (320 k-points) and 20 s (144 k-points) on 16 vCPUs.", "r²SCAN+rVV10 single point (16 atoms, 162 k-points): 46 s on 16 vCPUs (Intel Xeon).", "Together these used 22 vCPU-minutes."]}}